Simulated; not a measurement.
{"formula": "(O2)Bi2F6", "space_group": "Cmce", "property": "refractive index and optical absorption", "method": {"name": "r²SCAN+rVV10 by independent particles, moved to HSE06's gap, without excitons, local fields, phonons or spin–orbit coupling", "program": "dft", "known_error": "We have no test on magnets, and in our tests on 54 other crystals with direct gaps over 1.2 eV, it missed the refractive index measured below the gap by 3% on average."}, "notes": ["In a magnet one shift for all transitions is crude, and those within an ion's own shell, which colour many such crystals, are missing. Local fields would lower the index and the absorption most for light polarised perpendicular to its layers. In our tests on four layered semiconductors, that index less the one within the layers was 0.2 to 0.6 too high, so a large birefringence may be half the real one, and a small one many times too small or of the wrong sign. If p, d or f levels of Bi form a band edge, spin–orbit coupling mixes them, which can brighten a weak or forbidden transition, though not one that parity forbids.", "Local fields, which are strong in an O–O pair, would lower the index most along its bond, and can halve the birefringence.", "The onsets share the error of HSE06's gap. We have no test on such magnets, and in our tests on 44 magnetic insulators of 3d metals HSE06 missed the measured gap by 0.7 eV on average.", "Coordinates of k are in the reciprocal axes of the conventional cell.", "The remaining notes are on the crystal's structure and ground state.", "Where the moments lie on non-metals, the gap in r²SCAN+rVV10 can be far narrower than a hybrid functional's.", "r²SCAN+rVV10 can choose the wrong magnetic order, or give one to a crystal that really has none."], "structure": {"cell": {"a": 8.729, "b": 9.365, "c": 7.394}, "sites": [["Bi", "8e", 0.25, 0.1912, 0.25], ["O", "8f", 0, 0.0178, 0.0779], ["F", "8f", 0, 0.2375, 0.303], ["F", "16g", 0.2169, 0.1311, 0.5764]], "relaxed_in": "r²SCAN+rVV10", "starting_structure": "a calculated one from the Alexandria database"}, "values": {"refractive_index_at_long_wavelengths": 1.69, "electronic_permittivity": 2.87, "refractive_index_at_589_nm": 1.72, "refractive_index_at_589_nm_by_polarisation": {"along a": 1.72, "along b": 1.67, "along c": 1.77}, "birefringence_at_long_wavelengths": 0.099, "birefringence_at_589_nm": 0.106, "abbe_number": 33, "onset_of_direct_absorption_at_1_per_μm_eV": 4.0, "onset_above_band_gap_eV": 0.15, "onset_of_direct_absorption_at_10_per_μm_eV": 4.09, "direct_absorption_at_589_nm_per_μm": 0, "efficiency_of_an_ideal_solar_cell_0.5_μm_thick_by_direct_absorption_percent": 0.0}, "ground_state": {"method": "r²SCAN+rVV10", "program": "dft", "energy_above_hull_meV_per_atom": 107, "magnetic_order": "antiferromagnetic"}, "notes_on_the_results": {"notes": ["Every transition is moved up by 1.39 eV, which makes the least direct gap 4.00 eV, as in HSE06. The band gap in HSE06 is 3.86 eV, and without phonons nothing is absorbed between the two.", "The transition across r²SCAN+rVV10's least direct gap, at a point near k = (0, 0.6, 0.29), is weak: its Kane energy 2|p|²/m is 0.07 eV, as a mean over polarisations (0.00 along a, 0.05 along b and 0.17 along c). No transition at that point up to 3.0 eV higher has a mean Kane energy of 1 eV. But absorption is strong just above that gap, so the transition across the least direct gap doesn't describe the edge.", "The polarisations' onsets lie close together: their spread, from where one reaches 1 per μm to where all do, is 0.02 eV.", "Up to 11 eV, the mean ε₂, smoothed by 0.1 eV, has 6 peaks, of which the lowest in energy and the most prominent are 0.66 at 4.1 eV, 0.80 at 4.6 eV, 4.3 at 8.3 eV and 5.6 at 9.4 eV.", "The remaining notes are on the crystal's structure and ground state.", "The crystal's relaxation began in space group P2_1/c with 20 atoms in the primitive cell, and ended within 0.03 Å of the higher symmetry of space group Cmce."]}, "run_times": {"this_property": ["HSE06 single point with band energies (20 atoms, 36 k-points, bands at 8 k-points, spin-polarised): 74 s on 16 vCPUs (Intel Xeon).", "r²SCAN+rVV10 single point with independent-particle optics (20 atoms, 150 k-points, 75-point k-mesh for the optics, 148 bands, k·p interpolation between the k-points, spin-polarised): 59 s on 16 vCPUs (AMD EPYC).", "r²SCAN+rVV10 single point with independent-particle optics (20 atoms, 150 k-points, 1 k-point for the optics, 33 empty bands, spin-polarised): 78 s on 16 vCPUs (AMD EPYC).", "Together these used 56 vCPU-minutes."]}}